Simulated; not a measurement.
{"formula": "SrRu2O6", "space_group": "P-31m", "property": "surface energy and band edges", "of": {"face": "(0 0 0 1)", "termination": "half a plane of Sr, with 3 O at 1.57 Å beneath it as cut"}, "method": {"name": "r²SCAN on a slab, with HSE06 for the band edges that are marked so", "program": "dft", "known_error": "Magnets with a gap are untested, and on ten faces of other crystals ionisation energies were on average 0.8 eV too low in r²SCAN and 0.4 eV off in HSE06, and up to 1.7 and 1.1 too low."}, "notes": ["The slab was started in the crystal's magnetic order, and no other was tried at the face.", "The band edges are the crystal's own, and leave out the face's states in the gap.", "The moments are sizes, for each element's outermost atoms, however deep those lie. Each is within a sphere whose radius is about 0.4 of its atom's shortest bond, so a change in that bond at the face changes the value by that alone.", "The cut leaves half of one plane on each side, and a face that ends in a whole plane can have very different values.", "The cut breaks 12.7 Sr–O (2.53 Å) bonds per nm², for the two new faces together.", "The slab's atoms weren't shaken in DFT, so any distortion that orders the orbitals at the face may have been missed. In our tests with a U on six faces whose ions have a choice of orbitals, shaking lowered two surface energies, by 12 and 23%.", "The slab is bare and stoichiometric. A learned potential (PET-OMat) chose its cut and starting positions, from which r²SCAN relaxed it, with its middle held. A reconstruction may have been missed.", "The remaining notes are on the crystal's structure and ground state.", "r²SCAN can choose the wrong magnetic order, or give one to a crystal that really has none."], "caution": "The crystal's structure or ground state is in some doubt; see the notes after the results.", "values": {"surface_energy_J_per_m2": 0.87, "ionisation_energy_eV": 3.68, "electron_affinity_eV": 2.62, "ionisation_energy_hse06_eV": 4.65, "electron_affinity_hse06_eV": 2.3, "gap_at_face_eV": 0.92, "filled_surface_states_above_valence_top_eV": 0.15, "tensile_surface_stress_averaged_over_directions_N_per_m": -1.0, "outer_atoms_move_out_from_slab_middle_A": {"Sr": -0.49}, "moment_within_spheres_of_topmost_atoms_μB": {"Ru": 1.34}, "their_moment_within_spheres_in_the_crystal_μB": {"Ru": 1.41}}, "structure": {"cell": {"a": 5.216, "c": 5.254}, "sites": [["Sr", "1a", 0, 0, 0], ["Ru", "2d", "1/3", "2/3", 0.5], ["O", "6k", 0.379, 0, 0.2998]], "relaxed_in": "r²SCAN", "starting_structure": "a calculated one from the Materials Project", "slab": {"atoms": 72, "thickness_A": 21.0, "surface_cell": {"a": 5.22, "b": 9.03, "gamma": 90.0}}}, "ground_state": {"method": "r²SCAN", "program": "dft", "energy_above_hull_meV_per_atom": 0, "magnetic_order": "antiferromagnetic"}, "notes_on_the_results": {"notes": ["The remaining notes are on the crystal's structure and ground state.", "Without a U, the gap in r²SCAN of a compound with moments on an open d shell can be several times too narrow.", "The ground state leaves out spin–orbit coupling, which is strong on Ru, and can change or remove the moments, and with them the order and any gap."]}, "run_times": {"this_property": ["The learned potential PET-OMat, first guess at the structure, which DFT may not use (18 atoms): 7 s on 4 vCPUs (AMD EPYC).", "The learned potential PET-OMat, screening and relaxations of candidate slabs, 4 runs: from 54 s (at most 96 atoms, 1 face) to 6.8 min (at most 200 atoms, 5 faces) on 16 vCPUs, summing to 15 min.", "r²SCAN relaxation in a fixed cell, 6 runs (spin-polarised, cell with vacuum): from 4.0 min (36 atoms, 8 k-points, 7 steps) to 36 min (90 atoms, 15 k-points, 5 steps) on 16 vCPUs (AMD EPYC), summing to 98 min.", "r²SCAN single point, 13 runs (spin-polarised): from 13 s (18 atoms, 144 k-points) to 18 min (108 atoms, 18 k-points, cell with vacuum) on 16 vCPUs, summing to 59 min.", "r²SCAN single point with band energies, 3 runs (bands at 22 k-points, spin-polarised, cell with vacuum): from 8.7 min (72 atoms, 24 k-points) to 33 min (90 atoms, 18 k-points) on 16 vCPUs (AMD EPYC), summing to 71 min.", "r²SCAN single point with band energies (18 atoms, 32 k-points, bands at 1 k-point, spin-polarised): 10 s on 4 vCPUs (AMD EPYC).", "HSE06 single point with band energies (18 atoms, 32 k-points, bands at 1 k-point, spin-polarised): 1.7 min on 16 vCPUs (AMD EPYC).", "HSE06 single point (72 atoms, 8 k-points, spin-polarised, cell with vacuum): 2.0 h on 32 vCPUs (AMD EPYC).", "HSE06 single point (36 atoms, 8 k-points, spin-polarised, cell with vacuum): 28 min on 16 vCPUs (AMD EPYC).", "HSE06 single point, unfinished (54 atoms, 8 k-points, spin-polarised, cell with vacuum): 10 h on 16 vCPUs (AMD EPYC).", "Together these used 296 vCPU-hours.", "These runs were for 3 cuts of its faces together."]}}